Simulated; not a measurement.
{"formula": "LiGdPdSn", "space_group": "F-43m", "property": "magnetocrystalline anisotropy and orbital moments", "method": {"name": "r²SCAN with spin–orbit coupling, in the projected form, by second variation, and then self-consistently", "program": "dft", "known_error": "Our tests hardly cover such a crystal, and so don't give its error. r²SCAN has no unique form for spins that can tilt. On 60 random magnets with small cells, in the DFT code but with older PAW data and coarser k-meshes, the spin–orbit part in its multicollinear form, which we trust less, differed from the projected form's by a median of 21%, and had the other sign for 6."}, "notes": ["In the calculated order, spins are opposed in half of the Gd–Gd pairs at 4.78 Å and in all at 6.75 Å. The real crystal's pattern can be another.", "A half-filled f shell has next to no orbital moment, so its own anisotropy is small. In our tests on gadolinium and on compounds of it and of europium, the results that passed our checks missed the measured anisotropy by up to 0.4 meV for each such atom in insulators, in r²SCAN, and by up to 1.8 in metals, in PBEsol.", "The anisotropy is for 0 K, and includes the dipolar energy. We haven't tested the orbital moments against measurements.", "The remaining notes are on the crystal's structure and ground state.", "In an intermetallic compound, boride, carbide or silicide of a transition metal, the gap in r²SCAN can be too wide as well as too narrow.", "r²SCAN can choose the wrong magnetic order, or give one to a crystal that really has none."], "values": {"anisotropy_constant_MJ_per_m3": -0.56, "anisotropy_energy_meV_per_magnetic_atom": -0.27, "easy_plane_at_right_angles_to": "[1 −1 1]", "direction_is_clear_of_the_known_error": false, "orbital_moments_μB": {"spins along [1 −1 1]": {"Gd": 0.001, "Pd": 0.006}, "spins along [110]": {"Gd": -0.003, "Pd": 0.001}}}, "structure": {"cell": {"a": 6.755}, "sites": [["Li", "4a", 0, 0, 0], ["Gd", "4c", 0.25, 0.25, 0.25], ["Pd", "4b", 0.5, 0.5, 0.5], ["Sn", "4d", 0.75, 0.75, 0.75]], "relaxed_in": "r²SCAN", "starting_structure": "a calculated one from the Open Quantum Materials Database"}, "ground_state": {"method": "r²SCAN", "program": "dft", "energy_above_hull_meV_per_atom": 0, "magnetic_order": "antiferromagnetic"}, "notes_on_the_results": {"notes": ["These values may be far off, even in sign, since it is an insulator whose Gd has 7.1 μB, and so an unpaired d electron beside its half-filled f shell.", "Spin–orbit coupling is added to the collinear state by second variation, and then self-consistently. In r²SCAN the spin moments within atomic spheres are Gd ±7.10 μB. Without spin–orbit coupling, and on a rough k-mesh, the gap is about 0.5 eV. With the coupling, the narrowest in the self-consistent runs is 0.38 eV.", "The spins come out lying in the plane at right angles to [1 −1 1]. Along [1 −1 1] they cost 0.270 meV per magnetic atom more, so K = −0.56 MJ/m³. K is less than semilocal functionals can miss by for half-filled f shells, so which direction is easier isn't settled. The order has less symmetry than the crystal, and this is for the domain whose spins are reversed by the shortest step along [101] and kept by that along [011].", "In meV per magnetic atom, the energy along [110] less that along [1 −1 1] is made of −0.067 from spin–orbit coupling in second variation, −0.004 from making it self-consistent and −0.198 from the dipolar fields between the atoms (without a sample's shape). Half the change in each element's spin–orbit energy is Li +0.000, Gd −0.040, Pd −0.018, Sn −0.010. That splits what two elements cause together equally between them, and would add up to the first part if second order were exact.", "Orbital moments are means over a site's atoms, projected on orthogonalised (Löwdin) atomic orbitals, in second variation, and positive where parallel to the atom's spin.", "The dipolar part is summed over the spin density of the run without spin–orbit coupling. It leaves out each atom's field on itself, taking an atom to be all the points that lie nearest to it. With touching spheres as the atoms, it would be −0.197 meV per magnetic atom, in place of −0.198.", "In its projected form, r²SCAN sees the spin density only along the direction that is being tested, so a tilt of the spins away from that direction has no exchange field.", "The finest k-mesh has 864 points, with a smearing of 0.05 eV. The directions are compared by their free energies at that smearing. The PAW data and the cutoff, of 429 eV, are the defaults of the DFT code."]}, "run_times": {"this_property": ["r²SCAN single point (8 atoms, 108 k-points, spin-polarised): 9 s on 8 vCPUs (Intel Xeon).", "NumPy and SciPy, dipolar sum over the spin density: 2 s on 8 vCPUs (Intel Xeon).", "r²SCAN single point with force-theorem magnetic anisotropy, continued from the converged state (8 atoms, 108 k-points, 864-point k-mesh for the non-self-consistent bands, spin-polarised): 65 s on 8 vCPUs (Intel Xeon).", "r²SCAN+SOC single point, 2 runs (8 atoms, 864 k-points, non-collinear): 96 s to 4.6 min each on 8 vCPUs (Intel Xeon).", "Together these used 60 vCPU-minutes."]}}